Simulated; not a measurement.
{"formula": "NiFeTa4O12", "space_group": "Cmmm", "property": "dielectric response", "method": {"name": "r²SCAN+U (U = 2.4 eV on Ni and 2.5 eV on Fe) finite displacements for the vibrations and the Born charges, by forces and Berry phases, and HSE06 perturbation theory for the electronic permittivity, at 0 K, in its magnetic order and averaged over that order's domains", "program": "dft", "known_error": "In our tests of this method on magnetic insulators in which HSE06 gave a value, most of them with a U, the electronic permittivity was typically 5% from the measured one (12 crystals, whose mean errors reached 10%), and the static one typically 7% (15, many measured at room temperature, whose mean errors reached 21%)."}, "notes": ["The indices and the reflectance, at normal incidence, hold well below the gap and above the vibrations, and the polarisability is by Clausius and Mossotti's relation. A single permittivity is a mean over directions, and the single index and the reflectance follow from the mean electronic permittivity. The principal indices are listed lowest first, and the birefringence is their spread.", "Tensors have x along a and y in the plane of a and b, and a Born tensor is that of the atom at its site's listed position, with a row for each direction of the field. An element's sites are numbered in the structure's order.", "The listed frequencies are harmonic, at Γ and transverse, with each degenerate set given once. Stability away from Γ wasn't calculated.", "The values leave out spin–orbit coupling.", "The remaining notes are on the crystal's structure and ground state.", "In our tests on oxides, the gap in r²SCAN with a U missed measured ones by 0.5 eV on average, and was about as often too wide as too narrow.", "r²SCAN+U can choose the wrong magnetic order, or give one to a crystal that really has none."], "caution": "Some of these results are doubtful; see the notes after them.", "values": {"static_permittivity": 31.2, "electronic_permittivity": 4.84, "ionic_permittivity": 26.3, "refractive_index": 2.2, "principal_refractive_indices": [2.156, 2.178, 2.267], "birefringence": 0.111, "reflectance_below_the_gap": 0.141, "electronic_polarisability_Å3_per_formula_unit": 27.7, "static_permittivity_tensor": [[34.5, 0, 0], [0, 27.2, 0], [0, 0, 31.9]], "electronic_permittivity_tensor": [[4.65, 0, 0], [0, 4.74, 0], [0, 0, 5.14]], "born_charges_e": [{"site": "Ni", "mean": 2.3, "tensor": [[1.85, 0, 0], [0, 2.56, 0], [0, 0, 2.47]]}, {"site": "Fe", "mean": 2.37, "tensor": [[3.12, 0, 0], [0, 1.95, 0], [0, 0, 2.04]]}, {"site": "Ta1", "mean": 7.36, "tensor": [[6.18, 0, 0], [0, 8.02, 0], [0, 0, 7.87]]}, {"site": "Ta2", "mean": 7.34, "tensor": [[7.8, 0, 0], [0, 6.25, 0], [0, 0, 7.97]]}, {"site": "O1", "mean": -2.73, "tensor": [[-2.97, 0, 0], [0, -1.25, 0], [0, 0, -3.96]]}, {"site": "O2", "mean": -2.67, "tensor": [[-1.2, 0, 0], [0, -2.8, 0], [0, 0, -4.01]]}, {"site": "O3", "mean": -2.93, "tensor": [[-1.34, 0, 0], [0, -4.97, 1.17], [0, 0.84, -2.49]]}, {"site": "O4", "mean": -2.88, "tensor": [[-4.81, 0, 1.14], [0, -1.27, 0], [0.95, 0, -2.57]]}], "infrared_active_frequencies_cm-1": [120, 130, 133, 190, 197, 211, 229, 238, 243, 246, 246, 279, 308, 308, 415, 426, 433, 494, 505, 542, 573, 574, 626, 691, 865], "permittivity_that_each_adds": [0.02, 0.94, 0.01, 0.39, 2.79, 4.69, 0.41, 4.28, 1.31, 0.09, 0.05, 8.22, 0.01, 0.05, 0.0, 0.12, 0.03, 0.8, 0.88, 0.16, 0.55, 0.52, 0.0, 0.0, 0.02], "other_optical_frequencies_cm-1": [25, 36, 131, 167, 183, 194, 206, 209, 224, 237, 244, 319, 402, 404, 413, 430, 439, 454, 467, 523, 572, 578, 638, 673, 680, 888], "highest_polar_longitudinal_frequency_cm-1": 875}, "structure": {"cell": {"a": 6.704, "b": 6.733, "c": 9.158}, "sites": [["Ni", "2a", 0, 0, 0], ["Fe", "2c", 0.5, 0, 0.5], ["Ta", "4k", 0, 0, 0.3296], ["Ta", "4l", 0, 0.5, 0.1676], ["O", "4h", 0.189, 0, 0.5], ["O", "4i", 0, 0.3107, 0], ["O", "8n", 0, 0.2935, 0.32], ["O", "8o", 0.2033, 0, 0.1745]], "relaxed_in": "r²SCAN+U (U = 2.4 eV on Ni and 2.5 eV on Fe)", "starting_structure": "a guess, made by putting other elements into another crystal's structure, and relaxing or resizing it with learned potentials"}, "ground_state": {"method": "r²SCAN+U", "program": "dft", "energy_above_hull_meV_per_atom": 1, "magnetic_order": "antiferromagnetic"}, "notes_on_the_results": {"notes": ["Those differ slightly, which adds to the error of any difference between the runs, and can by itself fail a check.", "Perturbation theory here doesn't take r²SCAN with spin, so the electronic permittivity is HSE06's, on the same structure. The field's k-mesh was a little too coarse. So HSE06's response is corrected by half of the change that PBEsol+U shows from that mesh to a converged one, since HSE06's electronic permittivity changed by about that share in our tests. Uncorrected, the mean electronic permittivity is 4.80.", "Of the 26.3 that the ions add to the mean permittivity, 8.22 comes from the vibration at 279 cm⁻¹ (kinetic energy 78% O and 10% Ta), 4.69 from that at 211 cm⁻¹ (47% O, 29% Fe and 18% Ni) and 4.28 from that at 238 cm⁻¹ (45% O, 31% Ta and 21% Ni). The lowest vibration that adds 0.1 or more is at 130 cm⁻¹ (37% Ta, 32% Ni and 21% Fe), and adds 0.94. The polar vibrations' mean frequency, weighted by what each adds and taken over inverse squares, is 237 cm⁻¹.", "The lowest optical vibration's kinetic energy is 99% Ta, and the highest one's 99% O.", "The structure's symmetry forbids piezoelectricity.", "A comparison in PBEsol, with a U of 3.5 eV on Fe and 6.2 eV on Ni, on the crystal relaxed again, gave no result. One of its runs stopped before its end. That relaxation, and any run in PBEsol with phonons or Berry phases, count in this record's times, but not in its values."]}, "run_times": {"this_property": ["r²SCAN+U finite-difference Γ-point phonons with their ground state (36 atoms, 32 k-points, spin-polarised): 2.0 h on 16 vCPUs (Intel Xeon).", "r²SCAN+U single point with Berry-phase polarisation, 61 runs (36 atoms, 72 k-points, spin-polarised): 43 s to 4.9 min each on 16 vCPUs, summing to 2.3 h.", "HSE06 single point (36 atoms, 12 k-points, spin-polarised): 11 min on 16 vCPUs (Intel Xeon).", "HSE06 DFPT permittivity and Born charges with their ground state (36 atoms, 12 k-points, spin-polarised): 38 min on 32 vCPUs (AMD EPYC).", "PBEsol+U single point, 2 runs (36 atoms, 24 k-points, spin-polarised): 37 to 58 s each on 4 vCPUs (AMD EPYC).", "PBEsol+U single point, 2 runs (36 atoms, 90 k-points, spin-polarised): 35 to 39 s each on 16 vCPUs.", "PBEsol+U search for the lowest filling of the orbitals (36 atoms, 6 k-points, spin-polarised, light settings): 1.8 min on 4 vCPUs (AMD EPYC).", "PBEsol+U single point with band energies, 4 runs (36 atoms, 90 k-points, spin-polarised): from 64 s (bands at 47 k-points) to 2.0 min (bands at 72 k-points) on 16 vCPUs, summing to 5.7 min.", "PBEsol+U DFPT permittivity and Born charges with their ground state (36 atoms, 12 k-points, spin-polarised): 7.0 min on 16 vCPUs (Intel Xeon).", "PBEsol+U DFPT permittivity and Born charges with their ground state (36 atoms, 32 k-points, further k-points of its own for the field's response, spin-polarised): 5.3 min on 16 vCPUs (Intel Xeon).", "PBEsol+U relaxation (36 atoms, 24 k-points, spin-polarised, 5 steps): 24 s on 16 vCPUs (AMD EPYC).", "PBEsol+U DFPT Γ-point phonons, permittivity and Born charges with their ground state, unfinished (36 atoms, 32 k-points, spin-polarised): 77 min on 16 vCPUs (Intel Xeon).", "Together these used 118 vCPU-hours."]}}